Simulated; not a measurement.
{"formula": "Na2MnCr2Se6", "space_group": "C2/m", "property": "magnetic ordering temperature, exchange couplings and magnons", "method": {"name": "r²SCAN fit to collinear orders' energies, with a classical Monte Carlo", "program": "The DFT code and UppASD 6.0.2", "known_error": "On insulators in our tests, it came within a quarter of the measured ordering temperature for 8 of 17, and was mostly too high."}, "notes": ["These values belong to the calculated collinear order, which may well not be the real one, and another order would have others.", "The couplings are from the energies of collinear orders, with the relaxed crystal held. 23 runs were made, in cells of up to 22 atoms. The k-meshes have 45 to 84 points.", "The Curie–Weiss temperature is much rougher than an ordering temperature, and can have the wrong sign where couplings compete.", "A coupling's neighbours are the number of such pairs that an atom of its first site has, on average.", "With the same couplings, quantum spins S would have mean-field and Curie–Weiss temperatures (S + 1)/S times as large as these classical ones.", "For Cr, Mn, Fe and Ni, r²SCAN's couplings are about 1.2 to 2.2 times too strong (judging by Alaei et al., arXiv:2504.15764). Classical spins order too low, which partly hides that in the temperature.", "The remaining notes are on the crystal's structure and ground state.", "r²SCAN can choose the wrong magnetic order, or give one to a crystal that really has none."], "caution": "Some of these results are doubtful; see the notes after them.", "values": {"curie_temperature_K": null, "mean_field_temperature_K": 270, "curie_weiss_temperature_K": 266, "model_keeps_the_order": true, "magnon_bandwidth_meV": 79, "mean_spins_with_what_they_induce_μB": {"Mn": 3.0, "Cr": 3.0}, "chief_couplings": [{"pair": "Mn–Cr", "distance_Å": 3.67, "neighbours": 2, "J_meV": 16.5}, {"pair": "Mn–Cr", "distance_Å": 3.69, "neighbours": 4, "J_meV": 14.4}, {"pair": "Mn–Cr", "distance_Å": 7.37, "neighbours": 4, "J_meV": -3.5}, {"pair": "Cr–Cr", "distance_Å": 3.68, "neighbours": 2, "J_meV": 12.1}, {"pair": "Cr–Cr", "distance_Å": 3.71, "neighbours": 1, "J_meV": 8.2}, {"pair": "Cr–Cr", "distance_Å": 6.38, "neighbours": 4, "J_meV": 0.35}, {"pair": "Cr–Cr", "distance_Å": 7.34, "neighbours": 1, "J_meV": -11.7}, {"pair": "Mn–Mn", "distance_Å": 6.38, "neighbours": 2, "J_meV": 1.7}, {"pair": "Mn–Mn", "distance_Å": 6.38, "neighbours": 4, "J_meV": 1.2}]}, "structure": {"cell": {"a": 6.389, "b": 11.05, "c": 7.239, "beta": 106.98}, "sites": [["Na", "4g", 0, 0.1656, 0], ["Mn", "2c", 0, 0, 0.5], ["Cr", "4h", 0, 0.3323, 0.5], ["Se", "4i", 0.2633, 0, 0.3011], ["Se", "8j", 0.2307, 0.1645, 0.6985]], "relaxed_in": "r²SCAN", "starting_structure": "a calculated one, made by putting other elements into a structure from the Materials Project or the Crystallography Open Database and relaxing it with the learned potential PET-OMat"}, "ground_state": {"method": "r²SCAN", "program": "dft", "energy_above_hull_meV_per_atom": 3, "magnetic_order": "ferromagnetic", "kind_of_order_is_decided_in_this_method": false}, "notes_on_the_results": {"notes": ["They are fitted to E = −Σ J e·e over pairs of unit vectors, so a positive J favours parallel spins. There are 14 couplings, out to 7.4 Å, which take in those of longer bonds. Of the couplings, 5 are too small to tell from none, and taken as none. The fit has no separate term for one bond within that reach, at 7.38 Å, so its coupling is either missing or taken in by others. The fit misses the energies by 0.32 meV per spin, where those energies span 58 meV per spin.", "All of one atom's couplings add up to: Mn +84.8, Cr +60.6 meV.", "This order isn't quite stable in the model, but cooling it in UppASD finds nothing that is lower by a thousandth of its energy.", "In a classical Monte Carlo (UppASD) it orders at 44 K, against 270 K in mean field. In two directions or three the order has next to no stiffness against a slow twist, since its couplings are weak there, or cancel. The Monte Carlo's figure then rests on what little holds the order together, and on the shape of the sample that was simulated, so it isn't given as a value. Whether and where the real crystal orders would also depend on quantum fluctuations and on the anisotropy, which is left out.", "The magnons are from linear spin-wave theory without anisotropy, and the long waves depend too much on distant couplings to be settled.", "The remaining notes are on the crystal's structure and ground state.", "The magnetic order is undecided, since the lowest states are too close to rank with confidence.", "The gap depends on the order: in r²SCAN and on the same k-points, another state, with opposed spins and no net moment, has a gap that is 0.14 eV wider.", "Calculated moments can open a gap as narrow as this crystal's in one that is really a metal, as r²SCAN's do in TaSe₂, though a real gap may also be wider."]}, "run_times": {"this_property": ["r²SCAN single point, 20 runs (22 atoms, spin-polarised): from 9 s to 52 s (both of those: 48 k-points) on 16 vCPUs, summing to 7.8 min.", "r²SCAN single point, 3 runs (11 atoms, 84 k-points, spin-polarised): 33 to 49 s each on 4 vCPUs (Intel Xeon), summing to 2.0 min.", "UppASD, classical Heisenberg Monte Carlo temperature scan with the model's ground state and spin waves (3 spins and 21 couplings per cell, supercells of some thousands of spins): 31 s on 16 vCPUs (Intel Xeon).", "Together these used 2.3 vCPU-hours."]}}